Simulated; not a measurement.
{"formula": "Ca2Zn2In", "space_group": "C2/m", "property": "electric field gradients and quadrupole couplings", "method": {"name": "r²SCAN", "program": "dft", "known_error": "In our tests on 74 crystals, 83 quadrupole couplings of various elements lay typically 10% from the measured ones, and within 25% four times in five, though small ones can be far off."}, "notes": ["The gradients are for atoms at rest. Vzz is the tensor's principal value of largest size. A coupling is the size of eQVzz/h, for the isotope's tabulated quadrupole moment Q (Stone, IAEA, INDC(NDS)-0833, 2021). A site's number counts its element's sites in the structure's order.", "Spin–orbit coupling is left out, which can move the gradients at and beside In. In our tests it moved some heavy elements' by next to nothing, and Bi's in Bi₂Se₃ by over half."], "caution": "Some of these results are doubtful; see the notes after them.", "values": {"sites": {"Ca1": {"Vzz_1e21_V_per_m2": 1.03, "asymmetry": 0.09, "isotope": "43Ca", "quadrupole_coupling_size_MHz": 1.02, "highest_NQR_line_MHz": 0.218}, "Ca2": {"Vzz_1e21_V_per_m2": -1.14, "asymmetry": 0.04, "isotope": "43Ca", "quadrupole_coupling_size_MHz": 1.12, "highest_NQR_line_MHz": 0.24}, "Zn1": {"Vzz_1e21_V_per_m2": 3.85, "asymmetry": 0.04, "isotope": "67Zn", "quadrupole_coupling_size_MHz": 11.4, "highest_NQR_line_MHz": 3.41}, "Zn2": {"Vzz_1e21_V_per_m2": -2.56, "asymmetry": 0.69, "isotope": "67Zn", "quadrupole_coupling_size_MHz": 7.57, "highest_NQR_line_MHz": 2.11}, "In": {"Vzz_1e21_V_per_m2": 9.37, "asymmetry": 0.6, "Vzz_axis": "along c", "isotope": "115In", "quadrupole_coupling_size_MHz": 175, "highest_NQR_line_MHz": 28.3}}}, "structure": {"cell": {"a": 11.401, "b": 4.513, "c": 10.923, "beta": 117.55}, "sites": [["Ca", "4i", 0.0044, 0, 0.3297], ["Ca", "4i", 0.1901, 0, 0.1064], ["Zn", "4i", 0.3738, 0, 0.4423], ["Zn", "4i", 0.4853, 0, 0.1094], ["In", "4i", 0.275, 0, 0.6438]], "relaxed_in": "r²SCAN", "starting_structure": "a calculated one from the Alexandria database"}, "ground_state": {"method": "r²SCAN", "program": "dft", "energy_above_hull_meV_per_atom": 55, "magnetic_order": "none"}, "notes_on_the_results": {"notes": ["By Löwdin's projections, In's p orbital along the axis of Vzz holds 0.94 electrons, and the two across it 1.08 each on average. These counts move charge from anions to cations, so they compare only between sites with like neighbours, and to about 0.03 electron. In our tests an imbalance of under 0.2 electron followed the gradient poorly.", "At Ca1, Ca2, Zn1 and Zn2, a coarser mesh of k-points may change the gradient by up to a quarter, or by 0.04 × 10²¹ V/m² where it is small."]}, "run_times": {"this_property": ["r²SCAN single point with electric field gradients, 2 runs (10 atoms): 27 s (960 k-points) and 48 s (1,620 k-points) on 16 vCPUs (Intel Xeon).", "r²SCAN single point (10 atoms, 450 k-points): 33 s on 16 vCPUs (Intel Xeon).", "Together these used 29 vCPU-minutes."]}}